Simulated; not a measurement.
{"material": "amorphous SiO₂/largely crystalline HfO₂ with an oxide layer of 75% Mg and 25% Ta", "family": "dipole layers between amorphous silica and largely crystalline hafnia", "design": {"dopant": "Mg", "codopant": "Ta", "share": 25}, "added_cations_1e14_per_cm2": {"Mg": 5.44, "Ta": 1.81}, "method": "Learned potentials made this structure. NEP89 quenched the two films, and PET-MAD relaxed them, and then, with every mass set to 25 u, melted the middle of the stack at 5000 K, held it at 3200 K for 4.5 ps, cooled it to 1400 K in 9 ps and then to 100 K, and relaxed it. r²SCAN at 500 eV (PAW, Γ point, dipole correction) then relaxed it for up to 12 steps, towards 0.12 eV/Å. Atoms tagged 0 stayed where the potentials put them, and those tagged 2 moved as one body. The undoped stacks' and crystalline oxides' values were calculated beforehand in the DFT code, with the same PAW files. A threshold shift is the vacuum step of a blank, which is the same stack with a layer of HfO₂, less this stack's.", "check_against_measurements": "This method missed its check: for six elements, differences between mean shifts were 0.32 V off, where 0.25 was allowed and predicting no change gives 0.44. That supports a large change's direction, and not its size. The other quantities are unchecked.", "limits": "There is no silicon channel, gate metal or fixed charge, and the layer was put at the interface by hand. The potentials have no explicit long-range electrostatics. PET-MAD's energies favour large dipoles more than r²SCAN's do, so it probably exaggerates differences between layers. The slab's free faces can set its gap. The melt's height is fixed by an assumed volume for each oxide, which the added thickness mostly repeats.", "note": "This is one small glass. Its step scatters from glass to glass by 0.6 to 1.2 V, depending on the layer, so only the mean of many is a prediction. A state's shares are as the DFT code divides it among the atoms, and another division would give other shares.", "zero_of_the_shifts": "The blank only adds HfO₂ to HfO₂, which should shift nothing, yet its vacuum step lies 0.26 ± 0.05 V from that of the stack with no layer, for an unknown cause. So the zero of these shifts is unsure by about that much, and those from the blank were mostly more negative than the measured ones.", "threshold_shift_of_all_cells_V": {"mean": -0.267, "standard_error": 0.081, "cells": 128, "mean_from_the_stack_with_no_layer": -0.003}, "r2SCAN": {"vacuum_step_hafnia_less_silica_eV": -1.999, "slab_gap_eV": 3.069, "highest_filled_state_shares": {"Si": 0.05, "O": 0.94, "Hf": 0.0, "Ta": 0.0, "Mg": 0.01}, "lowest_empty_state_shares": {"Si": 0.0, "O": 0.49, "Hf": 0.49, "Ta": 0.01, "Mg": 0.01}, "threshold_shift_V": 0.067, "largest_force_left_eV_per_angstrom": 0.106, "dopants": {"Mg": {"effective_coordination_number": 4.11, "oxygen_bond_angstrom": 2.036, "share_of_its_oxygens_on_Si": 0.65, "share_of_its_oxygens_on_Hf": 0.43}, "Ta": {"effective_coordination_number": 4.6, "oxygen_bond_angstrom": 1.917, "share_of_its_oxygens_on_Si": 0.0, "share_of_its_oxygens_on_Hf": 0.89}}, "Si_O_Si_bridges": 41, "oxygens_on_one_Si": 14, "O_O_bonds": 0}, "structure_from_the_learned_potentials": {"cell_angstrom": [10.5, 10.5, 29.0], "elements": "Si O O O O Si Si O O O Si O Si O O Si Si O Si Si O O O O O O O Si O O Si O O O O O O O Si O Si Si O O Si O Si O O O O Si O O O O Si O O O Si O O Si O O Si O O Si Si Si O Hf Hf O O O O O O O O Hf O Hf O O O O O Hf O Hf O Hf O O O O O Hf Hf O O Hf Hf O O O O O Hf Hf O O O O Hf Hf O O O O Hf Hf O O O O Hf Hf O O Hf Hf O Hf Hf O O O Hf O O O Ta Mg O O O O Mg O O Mg O Mg Mg O Ta O Mg", "tags": "0000010110110111001010101011001011000011011001010110110111100001101001002212221211111122212121211221211122121112221111221221121112222221122122111111111111111111111", "positions_angstrom": [[2.89, 8.423, 6.045], [7.888, 6.806, 6.393], [8.286, 2.009, 7.371], [9.665, 8.575, 5.897], [4.387, 8.602, 5.469], [9.574, 3.435, 12.243], [6.776, 9.222, 8.926], [4.314, 3.766, 9.683], [2.687, 3.855, 13.588], [8.072, 8.752, 8.062], [2.289, 10.27, 14.173], [9.353, 6.89, 11.023], [1.938, 3.24, 7.112], [7.084, 0.201, 9.43], [8.294, 5.717, 13.31], [8.6, 5.572, 10.204], [1.843, 8.073, 8.586], [3.144, 2.26, 6.632], [8.763, 7.061, 12.657], [1.388, 6.0, 6.587], [6.058, 2.144, 10.826], [4.971, 0.527, 5.88], [0.967, 10.276, 15.149], [1.742, 9.541, 5.687], [9.356, 4.258, 10.87], [8.966, 5.626, 8.581], [7.119, 5.523, 10.704], [1.264, 4.177, 14.364], [0.643, 9.047, 8.045], [0.4, 2.81, 6.808], [10.06, 1.07, 10.51], [2.182, 4.626, 6.349], [4.923, 4.623, 12.358], [0.149, 4.177, 13.226], [7.006, 9.18, 5.634], [5.868, 2.868, 6.324], [1.496, 6.551, 8.118], [10.315, 5.756, 6.289], [3.692, 7.661, 13.482], [6.286, 8.367, 10.206], [8.16, 8.385, 6.468], [7.01, 0.846, 10.893], [8.554, 1.198, 11.08], [10.125, 0.452, 6.417], [8.85, 5.644, 6.958], [2.702, 1.763, 10.533], [0.329, 9.528, 6.507], [2.009, 8.382, 10.163], [4.987, 1.571, 8.383], [0.253, 10.189, 10.886], [2.961, 6.383, 12.781], [9.874, 1.693, 7.389], [4.791, 8.284, 12.451], [6.367, 10.326, 11.962], [2.157, 7.042, 5.609], [7.496, 8.097, 12.568], [6.228, 8.697, 11.817], [2.405, 4.26, 11.234], [10.066, 7.866, 13.256], [5.635, 9.435, 7.799], [4.702, 1.822, 6.791], [6.578, 3.609, 8.685], [3.113, 8.473, 7.662], [3.406, 4.855, 12.443], [0.108, 10.469, 18.104], [1.97, 3.516, 8.697], [2.83, 3.278, 9.998], [10.328, 1.296, 8.874], [8.047, 4.34, 6.494], [5.49, 2.735, 9.432], [7.188, 3.207, 7.216], [5.518, 9.542, 6.186], [3.528, 2.069, 21.703], [0.027, 0.598, 23.096], [3.534, 9.399, 19.266], [7.023, 2.068, 21.708], [5.272, 4.556, 23.473], [5.278, 6.997, 23.524], [3.526, 0.398, 14.967], [5.279, 9.805, 23.469], [0.215, 3.077, 17.705], [6.961, 5.926, 16.112], [8.907, 8.704, 19.702], [4.561, 0.794, 16.591], [3.813, 7.0, 18.641], [0.163, 8.518, 18.402], [0.024, 4.596, 21.516], [0.022, 7.32, 21.711], [0.033, 9.847, 21.512], [3.865, 9.275, 17.213], [1.78, 9.802, 23.467], [3.315, 7.376, 16.709], [3.525, 4.597, 21.517], [4.477, 5.364, 19.533], [0.025, 2.071, 21.71], [6.994, 2.841, 18.788], [1.669, 8.463, 19.737], [3.526, 7.317, 21.713], [8.773, 4.556, 23.471], [6.874, 8.175, 17.952], [7.03, 7.315, 21.704], [1.964, 4.153, 17.039], [7.097, 9.589, 19.377], [2.328, 0.514, 19.603], [1.78, 1.744, 23.519], [3.528, 0.598, 23.094], [7.574, 2.288, 15.101], [8.772, 7.0, 23.531], [1.378, 5.379, 15.416], [8.934, 5.786, 18.699], [8.724, 3.194, 19.826], [3.532, 9.842, 21.512], [7.026, 5.85, 23.1], [8.774, 3.186, 21.998], [5.229, 3.126, 19.932], [5.324, 8.737, 19.967], [7.389, 0.914, 18.761], [1.497, 2.977, 19.955], [7.024, 0.6, 23.098], [8.775, 8.436, 21.996], [9.245, 1.428, 15.664], [1.773, 4.552, 23.472], [8.78, 9.809, 23.464], [6.103, 5.063, 18.421], [10.374, 4.349, 19.269], [1.775, 8.433, 21.995], [2.665, 1.975, 17.264], [4.688, 0.58, 18.718], [5.146, 2.748, 17.299], [5.273, 1.749, 23.526], [5.275, 3.188, 21.998], [5.278, 8.434, 21.997], [1.769, 6.994, 23.525], [7.026, 9.846, 21.515], [0.021, 5.848, 23.101], [0.452, 1.324, 16.508], [1.116, 5.489, 18.231], [1.776, 3.186, 21.996], [3.523, 5.848, 23.103], [9.372, 7.806, 16.74], [8.774, 1.748, 23.525], [7.027, 4.593, 21.516], [3.41, 2.157, 19.187], [0.12, 2.244, 11.595], [3.904, 5.194, 16.422], [2.405, 8.666, 13.751], [7.956, 6.773, 17.438], [2.237, 10.358, 10.851], [1.433, 7.997, 16.81], [6.057, 3.721, 14.749], [7.542, 3.34, 16.885], [4.273, 7.416, 14.949], [0.328, 8.258, 11.352], [3.284, 4.192, 18.66], [2.18, 0.483, 12.749], [0.479, 0.917, 19.94], [1.211, 2.87, 15.322], [6.807, 4.713, 12.501], [1.985, 2.334, 12.329], [8.278, 2.969, 13.12], [5.68, 4.442, 16.405], [6.281, 0.908, 15.612], [0.262, 8.219, 15.117]]}, "structure_after_r2SCAN": {"cell_angstrom": [10.5, 10.5, 29.0], "elements": "Si O O O O Si Si O O O Si O Si O O Si Si O Si Si O O O O O O O Si O O Si O O O O O O O Si O Si Si O O Si O Si O O O O Si O O O O Si O O O Si O O Si O O Si O O Si Si Si O Hf Hf O O O O O O O O Hf O Hf O O O O O Hf O Hf O Hf O O O O O Hf Hf O O Hf Hf O O O O O Hf Hf O O O O Hf Hf O O O O Hf Hf O O O O Hf Hf O O Hf Hf O Hf Hf O O O Hf O O O Ta Mg O O O O Mg O O Mg O Mg Mg O Ta O Mg", "tags": "0000010110110111001010101011001011000011011001010110110111100001101001002212221211111122212121211221211122121112221111221221121112222221122122111111111111111111111", "positions_angstrom": [[2.89, 8.423, 6.045], [7.888, 6.806, 6.393], [8.286, 2.009, 7.371], [9.665, 8.575, 5.897], [4.387, 8.602, 5.469], [9.75, 3.454, 12.186], [6.776, 9.222, 8.926], [4.337, 3.763, 9.654], [2.886, 3.775, 13.519], [8.072, 8.752, 8.062], [2.491, 10.172, 14.072], [9.388, 6.904, 10.992], [1.938, 3.24, 7.112], [7.08, 0.202, 9.423], [8.462, 5.645, 13.271], [8.673, 5.556, 10.202], [1.843, 8.073, 8.586], [3.144, 2.26, 6.632], [8.842, 7.028, 12.636], [1.388, 6.0, 6.587], [6.079, 2.123, 10.829], [4.971, 0.527, 5.88], [1.207, 10.186, 15.08], [1.742, 9.541, 5.687], [9.537, 4.282, 10.821], [8.966, 5.626, 8.581], [7.215, 5.436, 10.748], [1.476, 4.091, 14.303], [0.643, 9.047, 8.045], [0.4, 2.81, 6.808], [10.096, 1.055, 10.494], [2.182, 4.626, 6.349], [5.038, 4.666, 12.299], [0.34, 4.144, 13.191], [7.006, 9.18, 5.634], [5.868, 2.868, 6.324], [1.496, 6.551, 8.118], [10.315, 5.756, 6.289], [3.788, 7.564, 13.348], [6.376, 8.332, 10.202], [8.16, 8.385, 6.468], [7.051, 0.836, 10.885], [8.594, 1.191, 11.061], [10.125, 0.452, 6.417], [8.85, 5.644, 6.958], [2.771, 1.719, 10.467], [0.329, 9.528, 6.507], [2.034, 8.363, 10.158], [4.987, 1.571, 8.383], [0.288, 10.175, 10.868], [2.998, 6.323, 12.659], [9.874, 1.693, 7.389], [4.841, 8.257, 12.335], [6.462, 10.291, 11.961], [2.157, 7.042, 5.609], [7.539, 8.029, 12.603], [6.315, 8.663, 11.802], [2.462, 4.197, 11.209], [10.149, 7.844, 13.208], [5.635, 9.435, 7.799], [4.702, 1.822, 6.791], [6.578, 3.609, 8.685], [3.113, 8.473, 7.662], [3.51, 4.81, 12.355], [0.439, 10.332, 17.984], [1.97, 3.516, 8.697], [2.866, 3.241, 9.957], [10.328, 1.296, 8.874], [8.047, 4.34, 6.494], [5.509, 2.721, 9.433], [7.188, 3.207, 7.216], [5.518, 9.542, 6.186], [3.932, 1.887, 21.513], [0.431, 0.417, 22.906], [3.916, 9.236, 19.078], [7.427, 1.886, 21.517], [5.677, 4.374, 23.283], [5.682, 6.815, 23.334], [3.794, 0.243, 14.792], [5.683, 9.624, 23.279], [0.555, 2.946, 17.592], [7.259, 5.808, 15.948], [9.257, 8.528, 19.537], [4.86, 0.632, 16.394], [4.165, 6.846, 18.471], [0.506, 8.373, 18.256], [0.428, 4.415, 21.326], [0.426, 7.138, 21.52], [0.437, 9.666, 21.322], [4.179, 9.109, 17.021], [2.184, 9.621, 23.277], [3.577, 7.211, 16.554], [3.929, 4.415, 21.327], [4.844, 5.231, 19.373], [0.43, 1.889, 21.52], [7.38, 2.692, 18.594], [2.042, 8.299, 19.553], [3.93, 7.136, 21.523], [9.178, 4.374, 23.281], [7.221, 8.056, 17.766], [7.434, 7.134, 21.514], [2.319, 3.99, 16.922], [7.463, 9.448, 19.186], [2.734, 0.357, 19.436], [2.184, 1.562, 23.329], [3.932, 0.416, 22.904], [7.852, 2.147, 14.948], [9.176, 6.819, 23.341], [1.662, 5.264, 15.374], [9.289, 5.617, 18.52], [9.107, 3.023, 19.654], [3.936, 9.661, 21.322], [7.43, 5.668, 22.91], [9.178, 3.004, 21.808], [5.638, 2.961, 19.748], [5.709, 8.574, 19.788], [7.779, 0.773, 18.574], [1.914, 2.817, 19.773], [7.429, 0.419, 22.908], [9.179, 8.254, 21.805], [9.492, 1.271, 15.567], [2.177, 4.371, 23.282], [9.184, 9.627, 23.274], [6.472, 4.946, 18.253], [10.731, 4.229, 19.123], [2.179, 8.252, 21.805], [3.014, 1.831, 17.096], [5.075, 0.405, 18.512], [5.494, 2.602, 17.132], [5.678, 1.567, 23.336], [5.679, 3.006, 21.808], [5.683, 8.252, 21.807], [2.174, 6.813, 23.335], [7.43, 9.664, 21.325], [0.425, 5.667, 22.911], [0.697, 1.207, 16.401], [1.518, 5.347, 18.124], [2.18, 3.004, 21.806], [3.927, 5.666, 22.913], [9.692, 7.649, 16.606], [9.178, 1.567, 23.335], [7.431, 4.412, 21.326], [3.818, 2.001, 19.001], [0.222, 2.216, 11.545], [4.224, 5.057, 16.267], [2.518, 8.565, 13.671], [8.265, 6.615, 17.288], [2.285, 10.322, 10.775], [1.727, 7.891, 16.658], [6.328, 3.61, 14.572], [7.871, 3.225, 16.693], [4.447, 7.258, 14.767], [0.362, 8.255, 11.325], [3.682, 4.041, 18.5], [2.293, 0.408, 12.674], [0.897, 0.772, 19.761], [1.438, 2.741, 15.196], [6.92, 4.635, 12.549], [2.103, 2.264, 12.288], [8.49, 2.919, 13.06], [5.994, 4.316, 16.245], [6.56, 0.756, 15.405], [0.495, 8.141, 14.997]]}, "run_times": ["melt and quench of 2 cells with the learned potential PET-MAD, 64 runs (163 atoms): 2,509 to 5,820 s each on 4 vCPUs (AMD EPYC, Intel Xeon).", "r²SCAN relaxation, 128 runs (163 atoms): 96 to 949 s each on 16 vCPUs (AMD EPYC, Intel Xeon).", "HSE06 single point, 4 runs (163 atoms): 372 to 1,101 s each on 16 vCPUs (AMD EPYC, Intel Xeon)."]}